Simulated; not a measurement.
{"formula": "Cs2HgI4", "space_group": "P2_1/m", "property": "electric field gradients and quadrupole couplings", "method": {"name": "r²SCAN+rVV10", "program": "dft", "known_error": "These runs use's own PAW data, which differ from the ground state's."}, "notes": ["The gradients are for atoms at rest. Vzz is the tensor's principal value of largest size. A coupling is the size of eQVzz/h, for the isotope's tabulated quadrupole moment Q (Stone, IAEA, INDC(NDS)-0833, 2021). A site's number counts its element's sites in the structure's order.", "Spin–orbit coupling is left out, which can move the gradients at and beside Hg and I. In our tests it moved some heavy elements' by next to nothing, and Bi's in Bi₂Se₃ by over half.", "We haven't compared a gradient at Hg with measurement, so the known error doesn't cover it.", "The remaining notes are on the crystal's structure and ground state.", "A measured crystal that otherwise matches it is reported with a distortion to a lower symmetry, which the calculated one lacks.", "The gap of a halide in r²SCAN+rVV10 is typically 25 to 35% too narrow, by our tests.", "With spin–orbit coupling a gap in r²SCAN+rVV10 is usually too narrow, so it needn't be nearer the real one than the gap without."], "caution": "Some of these results are doubtful; see the notes after them.", "values": {"sites": {"Cs1": {"Vzz_1e21_V_per_m2": -4.37, "asymmetry": 0.56, "isotope": "133Cs", "quadrupole_coupling_size_MHz": 0.362, "highest_NQR_line_MHz": 0.075}, "Cs2": {"Vzz_1e21_V_per_m2": 1.57, "asymmetry": 0.75, "isotope": "133Cs", "quadrupole_coupling_size_MHz": 0.13, "highest_NQR_line_MHz": 0.026}, "Hg": {"Vzz_1e21_V_per_m2": -4.39, "asymmetry": 0.96, "Vzz_axis": "at 12° to its shortest bond (to I)", "isotope": "201Hg", "quadrupole_coupling_size_MHz": 41.1, "highest_NQR_line_MHz": 23.5}, "I1": {"Vzz_1e21_V_per_m2": 48.6, "asymmetry": 0.14, "isotope": "127I", "quadrupole_coupling_size_MHz": 809, "highest_NQR_line_MHz": 242}, "I2": {"Vzz_1e21_V_per_m2": 40.4, "asymmetry": 0.02, "isotope": "127I", "quadrupole_coupling_size_MHz": 673, "highest_NQR_line_MHz": 202}, "I3": {"Vzz_1e21_V_per_m2": 42.3, "asymmetry": 0.05, "isotope": "127I", "quadrupole_coupling_size_MHz": 703, "highest_NQR_line_MHz": 211}}}, "structure": {"cell": {"a": 7.736, "b": 8.291, "c": 10.994, "beta": 110.5}, "sites": [["Cs", "2e", 0.1578, 0.25, 0.4643], ["Cs", "2e", 0.7075, 0.25, 0.9084], ["Hg", "2e", 0.5906, 0.25, 0.2779], ["I", "2e", 0.2143, 0.25, 0.1364], ["I", "2e", 0.6907, 0.25, 0.5531], ["I", "4f", 0.235, 0.0169, 0.7863]], "relaxed_in": "r²SCAN+rVV10", "starting_structure": "a measured one from the Crystallography Open Database"}, "ground_state": {"method": "r²SCAN+rVV10", "program": "dft", "energy_above_hull_meV_per_atom": 0, "magnetic_order": "none"}, "notes_on_the_results": {"notes": ["Where the asymmetry is near 1, Vzz's sign and axis say little.", "The remaining notes are on the crystal's structure and ground state.", "Its volume ends 7% smaller than in the measured structure from which it began, which is beyond the usual error.", "The crystal's relaxation began in space group P2_1 with 14 atoms in the primitive cell, and ended within 0.03 Å of the higher symmetry of space group P2_1/m."]}, "run_times": {"this_property": ["r²SCAN+rVV10 single point with electric field gradients (14 atoms, 72 k-points): 64 s on 4 vCPUs (Intel Xeon)."]}}